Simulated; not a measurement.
{"formula": "K2PbCl8", "space_group": "C2/m", "property": "spin–orbit splittings at the band edges", "method": {"name": "r²SCAN with spin–orbit coupling", "program": "dft", "known_error": "In our tests on 11 semiconductors with no atom heavier than tellurium, r²SCAN's split-off energies were typically 5% under the measured ones (in Carrier and Wei, arXiv:cond-mat/0403409), while its gaps are usually too narrow, and its spin splittings have had only one test against measurement (Sakano et al., arXiv:1205.3005)."}, "notes": ["The bands, and so the gap, were made self-consistent with spin–orbit coupling, with no atom moved.", "The crystal has an inversion, which with time reversal keeps every level twofold, so no band's spins are split.", "Coordinates of k are in the reciprocal axes of the conventional cell.", "The remaining notes are on the crystal's structure and ground state.", "The gap of a halide in r²SCAN+rVV10 is typically 25 to 35% too narrow, by our tests."], "values": {"r²SCAN_gap_without_the_coupling_eV": 1.85, "r²SCAN_gap_with_the_coupling_eV": 1.87, "valence_top_at": "zone-boundary point k = (0, 0, 0.5)", "conduction_bottom_at": "near k = (0.33, 0, −0.08)", "valence_spin_splitting_meV": 0, "valence_spin_splitting_coefficient_α_eV_Å": 0, "conduction_spin_splitting_meV": 0, "conduction_spin_splitting_coefficient_α_eV_Å": 0}, "structure": {"cell": {"a": 11.906, "b": 8.631, "c": 7.688, "beta": 116.49}, "sites": [["K", "4i", 0.2503, 0, 0.6289], ["Pb", "2a", 0, 0, 0], ["Cl", "4i", 0.2111, 0, 0.9959], ["Cl", "4i", 0.4165, 0, 0.3762], ["Cl", "8j", 0.0783, 0.2044, 0.2679]], "relaxed_in": "r²SCAN+rVV10", "starting_structure": "a calculated one from the Alexandria database"}, "ground_state": {"method": "r²SCAN+rVV10", "program": "dft", "energy_above_hull_meV_per_atom": 64, "magnetic_order": "none"}, "notes_on_the_results": {"notes": ["Without the coupling, neither edge is a threefold level that lies clear of the other bands, so no split-off energy is given."]}, "run_times": {"this_property": ["r²SCAN single point, 2 runs (11 atoms): 11 s (3×3×3 k-mesh) and 26 s (5×5×5 k-mesh) on 4 vCPUs (Intel Xeon).", "r²SCAN single point with band energies (11 atoms, 3×3×3 k-mesh, bands at 63 k-points): 7 s on 16 vCPUs (Intel Xeon).", "r²SCAN single point with band energies (11 atoms, 3×3×3 k-mesh, bands at 27 k-points): 20 s on 4 vCPUs (Intel Xeon).", "r²SCAN+SOC single point with band energies (11 atoms, 3×3×3 k-mesh, with a search for the band edges over many further k-points): 21 s on 16 vCPUs (Intel Xeon).", "Together these used 11 vCPU-minutes."]}}